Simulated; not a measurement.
{"formula": "Y6Co2Ag", "space_group": "Immm", "property": "orbital make-up of the electronic states", "method": {"name": "r²SCAN, with Löwdin's projections of the states", "program": "our DFT code", "known_error": "In our tests on 61 crystals, our DFT code and VASP agreed within 0.05 eV on a centre and 1 point on a share nine times in ten, but another choice of orbitals often changes a share by 10 to 60% of itself, and typically moves a centre by 0.1 eV, or by 0.3 for an early metal's d and 0.7 for a metal's p."}, "notes": ["Our DFT code projects the states on free atoms' orbitals, made orthogonal by Löwdin's method, and our own script averages over energy, so counts and shares are approximate.", "A shell's centre is the mean energy of the middle 80% of its filled states, over all its element's atoms, and its marks are the means around their 10% and 90% points. Its count includes its share of the bonds, so a formally empty shell has one too.", "Energies are from the Fermi level, and states are counted down to −12 eV, or −17 for Y 4d. A shell may have gaps between its marks, so its centre is a mean and needn't be a level. Weight in a distant band can pull a mark far out, and the centre too.", "Densities of states are of both spins, and are converged to about 5%, except beside narrow peaks and in dips. Those at the Fermi level are averaged over about 0.1 eV, so beside a steep edge they take in its tail.", "The rest of the states lies in shells that aren't named, such as most elements' outer s, or in no orbital, as between the atoms. Most metals' empty p shells aren't projected on, so their neighbours' counts and shares take in part of that weight.", "The d shell of Y is wide enough to take in part of the neighbours' states, so its weight in the filled states and at the Fermi level can be too high.", "The remaining notes are on the crystal's structure and ground state.", "r²SCAN puts the magnetic metals Cr, Fe and Co too low in energy beside many of their compounds, so one that has been made can seem unstable, most of all where that element is among its competing phases.", "r²SCAN can give a metal moments that are too large, or that the real one lacks, and can choose the wrong order."], "structure": {"cell": {"a": 9.334, "b": 9.658, "c": 9.997}, "sites": [["Y", "8l", 0, 0.3068, 0.2409], ["Y", "8m", 0.184, 0, 0.1717], ["Y", "8n", 0.2806, 0.321, 0], ["Co", "4g", 0, 0.1668, 0], ["Co", "4i", 0, 0, 0.391], ["Ag", "2b", 0, 0.5, 0.5], ["Ag", "2d", 0.5, 0, 0.5]], "relaxed_in": "r²SCAN", "starting_structure": "a calculated one from the Alexandria database"}, "values": {"filled_shells": {"Y 4d": {"electrons_per_atom": 2.1, "centre_eV": -1.37, "lower_mark_eV": -3.2, "upper_mark_eV": -0.2}, "Co 3d": {"electrons_per_atom": 7.9, "centre_eV": -1.78, "lower_mark_eV": -2.8, "upper_mark_eV": -0.7}, "Ag 4d": {"electrons_per_atom": 9.7, "centre_eV": -5.04, "lower_mark_eV": -5.3, "upper_mark_eV": -4.7}}, "states_at_the_fermi_level_per_eV_per_atom": 1.0, "mean_states_per_eV_per_atom_in_ranges_from_the_fermi_level": {"−1.5 to 0 eV": 1.05, "−0.3 to 0 eV": 0.94, "0 to 0.3 eV": 0.89, "0 to 1.5 eV": 1.09}, "shares_at_the_fermi_level_percent": {"Y 4d": 68, "Co 3d": 14, "Ag 4d": 1, "the rest": 17}, "states_at_the_fermi_level_per_eV_per_atom_of_its_element": {"Y 4d": 1.02, "Co 3d": 0.61, "Ag 4d": 0.081}}, "ground_state": {"method": "r²SCAN", "program": "our DFT code", "energy_above_hull_meV_per_atom": 23, "magnetic_order": "antiferromagnetic"}, "notes_on_the_results": {"notes": ["Within 1.5 eV of the Fermi level the density of states, per eV and atom and averaged over about 0.1 eV, is highest (1.57) at +1.40 eV. Within 1.5 eV of the Fermi level it is lowest (0.79) at +0.70 eV."]}, "run_times": {"this_property": ["Our DFT code, r²SCAN single point with density of states (36 atoms, 4×4×4 k-mesh, 7×7×7 k-mesh for the density of states, spin-polarised): 17 min on 16 vCPUs (AMD EPYC)."]}}